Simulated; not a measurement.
{"film": "amorphous InGaZnO₄ of low density (4.75 g/cm³)", "defect": "a proton", "series": "Protons in whole cells of amorphous In–Ga–Zn oxides, from film to film", "method": "Plane-wave PAW DFT in our DFT code, at the one k-point (¼, ¼, ¼) and at the film's own fixed lattice. r²SCAN found the structures, with the middle of a smooth cutoff at 330 eV in the searches and then at 540 eV. HSE06, DD-PBE0 and HISS are single points at those structures, at 510 eV. DD-PBE0 has 1/ε∞ = 0.337 of exact exchange, by the film's calculated ε∞, and HISS is a double range-separated hybrid. An even number of electrons was relaxed without spin, and then tested for a lower magnetic state in r²SCAN, but not in the hybrids. \"HSE06, relaxed\" has each structure converged again in HSE06. The search alone was at the k-point (½, ½, ½). A site is named by the metals about its O in the perfect film. The proton was relaxed from three starts on every O, and from more on the lower ones, with no anneal of the film. The hydride was relaxed in holes throughout the cell, and again about the lowest. A minimum or a hop wasn't kept if its atoms that move over 0.5 Å are 20 or more, and form a chain across the cell, and so join their own images. A glass can relax for good when it's disturbed. So at low or limiting minima the defect was undone and the film relaxed, and any gain of over 0.05 eV was added back there, and at each minimum that is nearer to that film than to the first. That test can miss a gain, so a low site may still owe some of its depth to one. It can also find a gain that a form hadn't taken, which puts that form too high. At −1, H was also searched throughout the cell as a hydroxyl beside two electrons that metals trap, mostly by drawing two metals together as the O between them made way. That search was at (¼, ¼, ¼), and passed over any form whose undoing left the glass itself lower. Each such form has its own correction for images. It had no hops, so how fast it arises is unknown. Hops between those minima were then tried in rounds, the likeliest to carry the flow first, by nudged elastic bands or from guessed saddles, and each saddle was converged and relaxed down both sides. It gets the lesser of their gains, and lies no lower than either. A converged elastic band also joins its own ends, at its top, and a low one that failed to was run longer, with twice the images. A band can step over a narrow saddle or a gain, or pass through a minimum or a hop that spans the cell, and so may join its ends too low. The search paired only minima whose O lie within 3.5 Å in the perfect film, and tried at most two hops between two O. But the film can shift two O together, so a last stage also allowed pairs whose O lie further apart, and any hop that was guessed to be low. It tried those that were likely to lower the way across, in up to six rounds. The long-range barrier is the top of the lowest way that was found from a site to its own periodic image, over the cell's lowest site, without the zero-point energy. The diffusivity D is that of one defect in equilibrium on the whole periodic network, as the mean of three axes. The search aims at the lowest way in any direction, so D is often that of one channel, which repeats from cell to cell. Rates are from harmonic transition-state theory with quantum modes and no thermal expansion, times Skodje and Truhlar's tunnelling factor for a parabolic barrier. A prefactor is one saddle's rate divided by exp(−barrier/kT), so it includes the zero-point energy, which the barrier leaves out. Every method's rate has r²SCAN's prefactor, in which any other mode within 15 cm⁻¹ of zero counts as 15. The modes are the whole cell's, at the search's settings. A site's share of the time includes its vibrations' free energy, and a rate from the lowest site counts only for that site's share. Only the sites and saddles that matter most were converged at 540 eV, and have their own hybrids and modes. The rest keep the search's energies, moved as those moved on average, though a hybrid can reorder them by a few tenths of an eV. A linear fit of ours, of the hybrids' energies to interatomic distances, then picked any further minima of charge +1 that a hybrid might put under the lowest, and up to three of those were converged too. One was passed over if it lay in another relaxed film, or if its own or a neighbour's undoing showed a gain in r²SCAN, or by that fit one of over half its depth in a hybrid. No value is the fit's. It also picked saddles to converge, where their assumed heights made a hybrid's way across seem too low or too high. A step's free energy is never taken as lower than that of either end. Where unconverged minima more than halved D in that way, the weightiest were converged too. A missed hop would make D too low, and a missed deeper site too high. A real film also has rarer and deeper sites than one cell, and other defects that trap, so fewer defects should move more slowly there. A formation energy has the Fermi level at the same method's conduction edge, with the atoms at rest, counts O from ½O₂ and H from ½H₂, and has Kumagai and Oba's correction for a charge's images, as the mean over the cell's converged structures at that charge. The level is the Fermi level at which the lowest forms that were found at the two charges tie, wherever they lie in the cell. It's counted from that edge, so one in the gap is negative. D at the edge is for the Fermi level at the conduction edge, if the proton freely becomes the cell's lowest hydride or, where that was searched, its lowest hydroxyl beside two trapped electrons, which are assumed not to move. It counts H's own three modes in each. A hydride can in fact hop, which may raise it by several decades where the (+1/−1) level is in the gap, while a lower form at −1 would lower it. In, Ga and Zn count as bonded to O within 2.65, 2.35 and 2.5 Å, and to H within 2.45, 2.2 and 2.25. A bond to O is broken or made if it passes that by 0.15 Å on both sides. Each quantity is over those cells that have it. In 1 of the cells a low site came from another search, and is taken to be in equilibrium with the rest, though no hop joins it to the network.", "film's_making": "The film is modelled by 8 cubic, periodic and stoichiometric cells of 168 atoms, with no surface and no hydrogen of their own. A learned potential cooled each from a melt, at 10 K/ps from 1,900 to 700 K, in a swollen box that it then released, which left it less dense, with wider voids. r²SCAN relaxed the cells to zero pressure, though a cube keeps a shear stress of about 1 GPa, and aged them: it put a vacancy (neutral, and +2) or a proton at each O, or a hydride beside each metal atom, relaxed, undid that and relaxed again, and kept any form that was over 0.04 eV lower with no O–O or metal–metal bond. A wider search can still find lower ones. A sputtered or ALD film isn't made so, and its structure may differ.", "known_errors": {"sites": "In six cells of different compositions, r²SCAN's search for the proton went on with more starts at every O and about 70% more hops, which lowered the lowest site in one, by 0.06 eV. An anneal by a learned potential, of 32 ps at up to 900 K, then led to a deeper site in two, by 0.12 and 0.18 eV (9 and 15% of the long-range barrier), or in all six, by up to 0.5, if changes that span the cell count. None of those cells was of lowered density. Some of a site's depth in a hybrid may be a gain of the film's that r²SCAN lacks. The remaining tests were of defects at single sites in such films. Forms in five compositions were relaxed again in cells eight times as large, in r²SCAN at the lower cutoff and with no new search. Some bare vacancies then gave their electrons to the band, and fell by 0.4 to 1.5 eV (30% of r²SCAN's gap or more), so the small cell can hold forms that a film wouldn't. They were all three neutral ones whose filled level lay within 0.3 eV of the conduction edge, three of 13 from there to 0.7, and seven of nine at +1 within 0.6, but none of 13 deeper forms. With electrons kept at the defect, 39 levels moved by 0.05 eV (root mean square; 4% of that gap), and 81 formation energies by 0.06, but 20 others, in which more than five atoms move over 0.5 Å, by 0.18 (15%). At the same structures, 16 r²SCAN levels differed in VASP by 0.04 eV, and 40 formation energies by 0.07 (root mean squares; 3 and 5% of the gap). From each method's conduction edge, 29 levels lay on average 0.57 eV higher in r²SCAN than in the RPA with G₀W₀'s edge, and 0.40 higher in HSE06 (19 and 14% of G₀W₀'s gap). DD-PBE0's and HISS's differed from the RPA's by 2 and 5% of it (root mean squares), though their gaps are 17% wider. Those tests were made before the hydroxyl was searched at −1. With about twice the starts its energy stayed within 0.05 eV at 17 of 24 sites, fell at six, by up to 0.3 eV (about 25% of r²SCAN's gap), and rose at one, by 0.4. A site then also starts from the whole cell's other minima, which lowered about one in eight, by a median of 0.3 eV and up to 1.2. Others may be missed by as much. In cells eight times as large, 20 forms with two electrons trapped beside one H were relaxed again too. Five of the nine whose filled level lay over r²SCAN's conduction edge or within 0.3 eV of it gave them to the band, but none of 11 deeper ones. With their electrons kept, their levels moved by 0.05 eV (root mean square; 3% of r²SCAN's gap). With the hydroxyl, 13 r²SCAN levels differed in VASP by 0.02 eV (2% of the gap), and 11 lay on average 0.57 eV over the RPA's, HSE06's 0.36 over, DD-PBE0's 0.04 under and HISS's 0.06 over (19, 12, 1 and 2% of G₀W₀'s gap). The correction for images puts its whole charge at the H, which by a model of two point charges lowers its level by about 0.02 eV.", "diffusion": "In six cells of different compositions, r²SCAN's search went on with more starts at every O and about 70% more hops, but within its limits on which minima it pairs. That moved the barrier by at most 0.04 eV (3%), and D at 300 °C by at most 0.4 of a decade. An anneal by a learned potential, of 32 ps at up to 900 K, then led to a deeper site in two, by 0.12 and 0.18 eV (9 and 15% of the barrier, and about a decade in D), or in all six, by up to 0.5, if changes that span the cell count. In 14 cells the lowest site and the two weightiest saddles were converged again in a cell eight times as large, in r²SCAN at the lower cutoff and with no new search. The heights of 27 saddles moved by 0.12 eV (root mean square; 9% of the mean barrier), and by up to 0.3, while 1 didn't converge. None of those cells was of lowered density. Some of a site's depth in a hybrid may be a gain of the film's that r²SCAN lacks. The remaining tests were of single hops in such films. At the full cutoff and with opposite finite differences, 12 hops' r²SCAN prefactors moved by 0.08 of a decade (root mean square; 20%), but the harmonic approximation itself wasn't tested. At the same structures, 31 r²SCAN barriers differed in VASP by 0.05 eV (root mean square; 6%). Against the RPA at the same structures, 36 barriers of defects with H were on average 12% lower in r²SCAN, and 7 to 8% in HSE06 and DD-PBE0, while HISS's scattered by 12%. For 24 of bare vacancies, the root mean square difference was 5% in HSE06 and DD-PBE0, 10% in r²SCAN and 14% in HISS."}, "lab_check": {"sites": "We found no measured thermodynamic level or formation energy of this defect in an amorphous film, so those and their trends with composition are unchecked. r²SCAN and HSE06 make H a shallow donor in crystalline ZnO, In₂O₃ and β-Ga₂O₃, as H or muonium is observed to be, while DD-PBE0 and HISS put its (+1/−1) level 0.3 eV under β-Ga₂O₃'s conduction edge. In dense amorphous InGaZnO₄ each method makes the lowest H⁺ stabler than the lowest H⁻ up to the conduction edge, in all eight cells, and in HSE06 no neutral atom was stable at any of 58 sites, as measured carriers and muons imply. A hydroxyl beside two trapped electrons, which was searched after that check, is stabler than the cell's lowest H⁺ at the edge in one of them in DD-PBE0 and HISS, and in none in r²SCAN or HSE06. With no bar set, H⁻'s filled level there (at the 50 or so sites where it stood out from the valence band) was on average 27% shallower in HSE06 than a measured state that grows with H but may be OH's, and 3 to 6% deeper in HISS and DD-PBE0. Five of hydrogen's harmonic wavenumbers in crystalline ZnO and In₂O₃ were 5.3% from measured ones in r²SCAN (root mean square, with the stretches' anharmonicity taken out), which just misses our bar of 5%. HSE06's gap of amorphous InGaZnO₄ is 21% under measured ones, and DD-PBE0's and HISS's are 8 to 9% over.", "diffusion": "For H⁺ in crystalline In₂O₃, HSE06's diffusivity at 450 °C was 6 times the measured one, within our bar of 30 times, but its activation energy was 44% (0.21 eV) too high, which misses our bar of 25%. In amorphous InGaZnO₄, HSE06's diffusivity (a geometric mean of eight cells) was off from four measured ones by a factor of 12 (from the logarithms' root mean square), within the bar of 30, being about 12 times too low at 100 °C and 19 times too high at 400. Its activation energy was 54% (0.44 eV) over the slope through those four, which misses the bar of 25%, and the other methods' were 46 to 68% over. The search was widened after the first comparison, in which HSE06 had a factor of 14 and 61%. The four are from one study, by way of a later paper's figure, of films rich in H whose ratio we took to be 1:1:1, and don't lie on one line: deuterium's slope up to 200 °C is 0.89 eV, and H's from 300 °C is 1.29. In crystalline ZnO, where we set no bar as measured slopes disagree, HSE06's diffusivity at 300 °C was about 85 times two measured ones, which traps may lower. Models of films' anneals and transistors' drift that were built on like calculations have missed their tests against measurements."}, "density_g/cm³": 4.75, "cells": 8, "the level (+1/−1) between a cell's lowest forms, with H⁻ alone at −1, from the conduction edge, in eV": {"cells": 8, "mean": {"r²SCAN": 0.73, "HSE06": 0.58, "DD-PBE0": -0.02, "HISS": 0.3, "HSE06, relaxed": 0.54}, "standard_deviation": {"r²SCAN": 0.11, "HSE06": 0.12, "DD-PBE0": 0.11, "HISS": 0.1, "HSE06, relaxed": 0.13}, "least": {"r²SCAN": 0.57, "HSE06": 0.44, "DD-PBE0": -0.16, "HISS": 0.13, "HSE06, relaxed": 0.39}, "most": {"r²SCAN": 0.9, "HSE06": 0.8, "DD-PBE0": 0.18, "HISS": 0.47, "HSE06, relaxed": 0.77}}, "the level (+1/−1) between a cell's lowest forms, with the lower of H⁻ and a hydroxyl beside two trapped electrons, from the conduction edge, in eV": {"cells": 8, "mean": {"r²SCAN": 0.46, "HSE06": 0.25, "DD-PBE0": -0.31, "HISS": 0.05, "HSE06, relaxed": 0.22}, "standard_deviation": {"r²SCAN": 0.18, "HSE06": 0.14, "DD-PBE0": 0.13, "HISS": 0.14, "HSE06, relaxed": 0.14}, "least": {"r²SCAN": 0.2, "HSE06": 0.06, "DD-PBE0": -0.53, "HISS": -0.21, "HSE06, relaxed": 0.02}, "most": {"r²SCAN": 0.7, "HSE06": 0.43, "DD-PBE0": -0.13, "HISS": 0.27, "HSE06, relaxed": 0.41}}, "a cell's lowest formation energy at charge +1, with the Fermi level at the conduction edge, in eV": {"cells": 8, "mean": {"r²SCAN": -1.17, "HSE06": -1.03, "DD-PBE0": -0.44, "HISS": -0.78, "HSE06, relaxed": -1.0}, "standard_deviation": {"r²SCAN": 0.21, "HSE06": 0.21, "DD-PBE0": 0.2, "HISS": 0.21, "HSE06, relaxed": 0.21}, "least": {"r²SCAN": -1.48, "HSE06": -1.34, "DD-PBE0": -0.71, "HISS": -1.04, "HSE06, relaxed": -1.31}, "most": {"r²SCAN": -0.84, "HSE06": -0.69, "DD-PBE0": -0.15, "HISS": -0.47, "HSE06, relaxed": -0.65}}, "a cell's lowest formation energy at charge −1 as H⁻, with the Fermi level at the conduction edge, in eV": {"cells": 8, "mean": {"r²SCAN": 0.29, "HSE06": 0.12, "DD-PBE0": -0.48, "HISS": -0.18, "HSE06, relaxed": 0.09}, "standard_deviation": {"r²SCAN": 0.1, "HSE06": 0.15, "DD-PBE0": 0.15, "HISS": 0.15, "HSE06, relaxed": 0.15}, "least": {"r²SCAN": 0.16, "HSE06": -0.13, "DD-PBE0": -0.76, "HISS": -0.44, "HSE06, relaxed": -0.17}, "most": {"r²SCAN": 0.41, "HSE06": 0.29, "DD-PBE0": -0.29, "HISS": 0.03, "HSE06, relaxed": 0.26}}, "the long-range barrier at charge +1, in eV": {"cells": 8, "mean": {"r²SCAN": 1.45, "HSE06": 1.52, "DD-PBE0": 1.57, "HISS": 1.63, "HSE06, relaxed": 1.52}, "standard_deviation": {"r²SCAN": 0.21, "HSE06": 0.2, "DD-PBE0": 0.16, "HISS": 0.17, "HSE06, relaxed": 0.2}, "least": {"r²SCAN": 1.06, "HSE06": 1.15, "DD-PBE0": 1.26, "HISS": 1.3, "HSE06, relaxed": 1.14}, "most": {"r²SCAN": 1.73, "HSE06": 1.8, "DD-PBE0": 1.79, "HISS": 1.85, "HSE06, relaxed": 1.81}}, "D's activation energy from 100 to 400 °C, in eV": {"cells": 8, "mean": {"r²SCAN": 1.37, "HSE06": 1.44, "DD-PBE0": 1.49, "HISS": 1.54, "HSE06, relaxed": 1.43}, "standard_deviation": {"r²SCAN": 0.22, "HSE06": 0.24, "DD-PBE0": 0.23, "HISS": 0.24, "HSE06, relaxed": 0.24}, "least": {"r²SCAN": 0.99, "HSE06": 1.01, "DD-PBE0": 1.05, "HISS": 1.07, "HSE06, relaxed": 1.0}, "most": {"r²SCAN": 1.72, "HSE06": 1.82, "DD-PBE0": 1.81, "HISS": 1.88, "HSE06, relaxed": 1.82}}, "the formation energy at charge +1 at the top of the lowest way of hops across a cell, with the Fermi level at the conduction edge, in eV": {"cells": 8, "mean": {"r²SCAN": 0.28, "HSE06": 0.49, "DD-PBE0": 1.12, "HISS": 0.85, "HSE06, relaxed": 0.52}, "standard_deviation": {"r²SCAN": 0.16, "HSE06": 0.16, "DD-PBE0": 0.16, "HISS": 0.16, "HSE06, relaxed": 0.16}, "least": {"r²SCAN": 0.06, "HSE06": 0.25, "DD-PBE0": 0.87, "HISS": 0.58, "HSE06, relaxed": 0.27}, "most": {"r²SCAN": 0.5, "HSE06": 0.74, "DD-PBE0": 1.36, "HISS": 1.07, "HSE06, relaxed": 0.78}}, "log10 of D, in cm²/s, at 100 °C": {"cells": 8, "mean": {"r²SCAN": -20.1, "HSE06": -21.0, "DD-PBE0": -21.6, "HISS": -22.3, "HSE06, relaxed": -20.9}, "standard_deviation": {"r²SCAN": 2.7, "HSE06": 3.2, "DD-PBE0": 3.0, "HISS": 3.2, "HSE06, relaxed": 3.2}}, "log10 of D, in cm²/s, at 200 °C": {"cells": 8, "mean": {"r²SCAN": -16.2, "HSE06": -16.9, "DD-PBE0": -17.3, "HISS": -17.9, "HSE06, relaxed": -16.8}, "standard_deviation": {"r²SCAN": 2.1, "HSE06": 2.5, "DD-PBE0": 2.4, "HISS": 2.5, "HSE06, relaxed": 2.5}}, "log10 of D, in cm²/s, at 300 °C": {"cells": 8, "mean": {"r²SCAN": -13.7, "HSE06": -14.2, "DD-PBE0": -14.6, "HISS": -15.1, "HSE06, relaxed": -14.2}, "standard_deviation": {"r²SCAN": 1.7, "HSE06": 2.1, "DD-PBE0": 2.0, "HISS": 2.1, "HSE06, relaxed": 2.1}}, "log10 of D, in cm²/s, at 400 °C": {"cells": 8, "mean": {"r²SCAN": -11.9, "HSE06": -12.3, "DD-PBE0": -12.6, "HISS": -13.1, "HSE06, relaxed": -12.3}, "standard_deviation": {"r²SCAN": 1.4, "HSE06": 1.7, "DD-PBE0": 1.7, "HISS": 1.8, "HSE06, relaxed": 1.8}}, "log10 of D at the edge, in cm²/s, at 100 °C": {"cells": 8, "mean": {"r²SCAN": -20.1, "HSE06": -21.0, "DD-PBE0": -29.8, "HISS": -23.2, "HSE06, relaxed": -20.9}, "standard_deviation": {"r²SCAN": 2.7, "HSE06": 3.2, "DD-PBE0": 3.7, "HISS": 3.5, "HSE06, relaxed": 3.2}}, "log10 of D at the edge, in cm²/s, at 200 °C": {"cells": 8, "mean": {"r²SCAN": -16.2, "HSE06": -16.9, "DD-PBE0": -23.8, "HISS": -18.7, "HSE06, relaxed": -16.9}, "standard_deviation": {"r²SCAN": 2.1, "HSE06": 2.5, "DD-PBE0": 3.0, "HISS": 2.8, "HSE06, relaxed": 2.5}}, "log10 of D at the edge, in cm²/s, at 300 °C": {"cells": 8, "mean": {"r²SCAN": -13.7, "HSE06": -14.2, "DD-PBE0": -19.8, "HISS": -15.7, "HSE06, relaxed": -14.2}, "standard_deviation": {"r²SCAN": 1.7, "HSE06": 2.1, "DD-PBE0": 2.6, "HISS": 2.3, "HSE06, relaxed": 2.1}}, "log10 of D at the edge, in cm²/s, at 400 °C": {"cells": 8, "mean": {"r²SCAN": -11.9, "HSE06": -12.3, "DD-PBE0": -17.1, "HISS": -13.6, "HSE06, relaxed": -12.3}, "standard_deviation": {"r²SCAN": 1.4, "HSE06": 1.7, "DD-PBE0": 2.3, "HISS": 2.0, "HSE06, relaxed": 1.7}}, "r²SCAN's_energy_at_charge_+1,_over_its_cell's_mean,_by_the_metals_about_the_O_eV": {"InZn2": "-0.38, with a standard deviation of 0.29 over 32 sites", "In2Zn": "-0.26, with a standard deviation of 0.36 over 52 sites", "GaZn2": "-0.17, with a standard deviation of 0.33 over 44 sites", "In3": "-0.16, with a standard deviation of 0.31 over 32 sites", "InZn3": "-0.14, with a standard deviation of 0.34 over 17 sites", "In2Zn2": "-0.08, with a standard deviation of 0.34 over 32 sites", "InGaZn": "-0.04, with a standard deviation of 0.31 over 139 sites", "In2Ga": "-0.02, with a standard deviation of 0.31 over 89 sites", "GaZn3": "0.02, with a standard deviation of 0.41 over 10 sites", "Ga2Zn": "0.07, with a standard deviation of 0.42 over 80 sites", "In3Zn": "0.16, with a standard deviation of 0.40 over 18 sites", "Ga3": "0.17, with a standard deviation of 0.46 over 11 sites", "InGa2": "0.18, with a standard deviation of 0.34 over 78 sites", "In3Ga": "0.19, with a standard deviation of 0.41 over 10 sites", "In2GaZn": "0.21, with a standard deviation of 0.38 over 46 sites", "InGaZn2": "0.21, with a standard deviation of 0.47 over 37 sites", "InGa2Zn": "0.43, with a standard deviation of 0.31 over 11 sites"}}